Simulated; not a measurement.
{"molecule": "SnH2(OMe2)", "what": "The cross section and rate for the ionisation of (dimethyl ether)dihydridotin by electrons, with its polarisability, in the gas", "formula": "C2H8OSn", "ligands": {"OMe2": "dimethyl ether"}, "about": "Each species is calculated as one molecule in vacuum, in its lowest form found. Molecules are chosen to fill series, and some have never been made.", "series": ["The ions of MH2(OMe2), in the gas", "The ions of SnH2L (L neutral), in the gas"], "method": {"structure": "The lowest form found of the neutral, a singlet, from starts that the learned potential OrbMol-v2 proposed. It was relaxed in ωB97X-D3(BJ), in PySCF.", "cross_section": "The binary-encounter-Bethe (BEB) model of Kim and Rudd (Phys. Rev. A 50, 3954), a formula with no fitted constant, on the binding and kinetic energies of Hartree–Fock orbitals from PySCF 2.15.1. Those are in def2-TZVP. The level with the largest share (94%) of the orbital that ωB97X-D3(BJ)'s ion lacks is moved to ωB97M-V's vertical ionisation energy, as is any that lies above that, and the others keep Hartree–Fock's energies, which are often too deep. The rates depend strongly on those levels, so they're rougher than the peak. It's the total over all the ions that a collision gives, but leaves out excitation followed by autoionisation. Orbitals of like energies are listed together. Atoms beyond Ne have that basis uncontracted, and SBKJC core potentials, after Huo and Kim (Chem. Phys. Lett. 319, 576). Ionisation from those cores is left out.", "on_G₀W₀'s_levels": "The same sum, on ωB97X-D3(BJ)'s orbitals in that basis, with their binding energies from PySCF's G₀W₀ (density-fitted, by analytic continuation), and with no level moved. Each estimates a band of the photoelectron spectrum, without spin–orbit coupling, though beyond about 20 eV a real band often breaks up into satellites. Levels that DFT puts deeper than 40 eV only keep DFT's energies, and are marked so. A level's make-up is Löwdin's, in the free atoms' orbitals.", "dipole_and_polarisability": "ωB97M-V without its VV10 term, in PySCF, with all electrons in x2c-TZVPPall and diffuse functions. The polarisability is the electronic part alone, from the dipole in small static fields."}, "checks_against_measurements": ["On 13 measured peak cross sections of main-group molecules (etchants, CO2 and halides of Si, Ga, Ge and Sn), BEB on Hartree–Fock's levels is off by a mean of 1.54 Å² (20.6%), and it misses the limits that were set beforehand (20% in values, 50% in their differences, and 85% of those with the right sign). Its mean signed error is -9.8%, and its largest is 3.71 Å². Its differences between related molecules are 38% off, and 10 of the 11 that are clearly not zero have the right sign. On those 13, BEB on G₀W₀'s levels is off by 22.7%, and misses the limits too. On 7 more (alcohols, oxides of nitrogen and C2H2), which are too few to judge, the two are off by 12.5% and 20.6%, or 16.1% and 19.5% with a rough value for SiMe4.", "The rates, and the cross sections away from the peak, aren't checked.", "On 240 measured photoelectron bands up to 20 eV, of 50 small closed-shell molecules with no metal (matched in order), G₀W₀ is off by a mean of 0.24 eV (1.6%) and at most 1.0 eV, which passes the limit of 3% that was set beforehand. On 58 measured first bands of closed shells, many with heavy atoms, G₀W₀ is off by a mean of 0.15 eV (1.3%) and at most 0.5 eV, which passes the limit of 3% that was set beforehand. Radicals' aren't checked.", "On 16 measured polarisabilities (of hydrides, halides, three metallocenes and OsO4), ωB97M-V is off by a mean of 0.31 Å³ (3.6%), which passes the limit of 6% that was set beforehand, as do its trends. It had no case like this one, so this counts as unchecked."], "vertical_ionisation_energy_eV": {"ωB97M-V": 7.87, "PBE0-D3(BJ)": 7.79, "r²SCAN-D4": 7.77, "B2GP-PLYP-D3(BJ)": 7.86, "CCSD(T)": 7.93}, "Hartree–Fock_orbitals_[binding_eV,kinetic_eV,electrons]": [[7.7, 10.2, 2, "moved to the ionisation energy"], [10.5, 12.5, 2], [13.0, 49.9, 2], [14.3, 40.9, 2], [15.3, 33.1, 2], [15.8, 19.4, 2], [16.0, 26.3, 2], [18.4, 43.6, 2], [18.9, 37.0, 2], [19.6, 34.2, 2], [24.8, 41.9, 2], [27.3, 40.7, 2], [38.8, 68.2, 2], [307.5, 436.0, 4], [561.1, 794.4, 2]], "BEB_cross_section_Å²": {"8 eV": 0.0541, "10 eV": 0.903, "12 eV": 1.91, "15 eV": 3.37, "20 eV": 5.95, "30 eV": 9.56, "50 eV": 12.1, "70 eV": 12.4, "100 eV": 11.7, "200 eV": 8.99, "500 eV": 5.17, "1000 eV": 3.11}, "its_peak": {"eV": 64, "Å²": 12.4}, "BEB_rate_coefficient_for_Maxwellian_electrons_m³_per_s": {"kT = 2 eV": {"value": 9.9e-16, "with_the_methods'_highest_and_lowest_ionisation_energies": [9.6e-16, 1.1e-15]}, "kT = 3 eV": {"value": 5.4e-15, "with_the_methods'_highest_and_lowest_ionisation_energies": [5.3e-15, 5.6e-15]}, "kT = 5 eV": {"value": 2.5e-14, "with_the_methods'_highest_and_lowest_ionisation_energies": [2.5e-14, 2.6e-14]}, "kT = 10 eV": {"value": 1e-13, "with_the_methods'_highest_and_lowest_ionisation_energies": [1e-13, 1.1e-13]}}, "on_G₀W₀'s_levels": {"G₀W₀_levels_[binding_eV,kinetic_eV,electrons,make-up]": [[7.9, 10.9, 2, "56% Sn 5p, 23% Sn 5s"], [10.1, 13.2, 2, "63% H 1s, 33% Sn 5p"], [11.6, 53.6, 2, "62% O 2p, 23% H 1s"], [13.2, 45.6, 2, "41% O 2p, 25% H 1s"], [14.6, 33.5, 2, "55% C 2p, 35% H 1s"], [14.9, 16.1, 2, "40% Sn 5s, 37% H 1s"], [15.2, 28.5, 2, "58% C 2p, 37% H 1s"], [17.3, 44.8, 2, "40% C 2p, 36% O 2p"], [17.4, 34.8, 2, "45% C 2p, 29% O 2p"], [17.8, 31.3, 2, "33% O 2p, 33% C 2p"], [22.3, 43.0, 2, "35% H 1s, 34% C 2s"], [24.5, 42.3, 2, "47% C 2s, 28% H 1s"], [33.2, 68.3, 2, "61% O 2s"], [281.4, 435.5, 4, "99% C 1s", "DFT's"], [524.7, 793.8, 2, "100% O 1s", "DFT's"]], "BEB_cross_section_Å²": {"8 eV": 0.046, "10 eV": 0.871, "12 eV": 1.99, "15 eV": 3.66, "20 eV": 6.67, "30 eV": 10.6, "50 eV": 13.3, "70 eV": 13.5, "100 eV": 12.7, "200 eV": 9.74, "500 eV": 5.58, "1000 eV": 3.35}, "its_peak": {"eV": 64, "Å²": 13.5}, "BEB_rate_coefficient_for_Maxwellian_electrons_m³_per_s": {"kT = 2 eV": 1e-15, "kT = 3 eV": 5.8e-15, "kT = 5 eV": 2.8e-14, "kT = 10 eV": 1.2e-13}, "agreement": "Its first level, at 7.88 eV, is within 1% of ωB97M-V's vertical ionisation energy. Its peak is 9% above that on Hartree–Fock's levels, and its rate at kT = 3 eV is 7% above theirs."}, "in_ωB97M-V": {"dipole_moment_D": 3.71, "mean_polarisability_Å³": 12.3}, "atoms_in_ωB97X-D3(BJ)_Å": "Sn 0.000 0.000 0.000; H -0.723 -0.984 -1.288; H -0.299 -1.255 1.206; C -2.673 1.629 -0.546; O -2.228 0.661 0.402; C -3.166 -0.404 0.566; H -1.913 2.408 -0.592; H -2.792 1.168 -1.533; H -3.624 2.057 -0.217; H -4.124 0.004 0.904; H -3.293 -0.941 -0.379; H -2.754 -1.075 1.315", "run_times": ["ωB97X-D3(BJ) relaxations of a neutral species, with its vibrations, and its single points in four functionals and with spin–orbit coupling, and its ions at that structure, its Hartree–Fock orbitals and its dipole in small fields, in PySCF (12 atoms): 688 s on 4 vCPUs (AMD EPYC).", "ωB97X-D3(BJ) single points of a neutral and its cation, with the neutral's Hartree–Fock orbitals and G0W0 levels, in PySCF (12 atoms): 55 s on 4 vCPUs (Intel Xeon)."]}